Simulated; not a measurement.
{"formula": "Na6NpO6", "space_group": "R-3", "property": "effective masses", "method": {"name": "r²SCAN without spin–orbit coupling or phonons, as the bare bands' conductivity masses, averaged over each edge's carriers at 300 K", "program": "The DFT code and BoltzTraP2 26.3.1"}, "notes": ["A carrier's mass is the harmonic mean over directions.", "The distance to the next band is the least at one k-point, among the states within 0.1 eV of the edge.", "A density-of-states mass is that of one band with both spins which would hold as many carriers.", "The moments are held in their order, which a real crystal may have lost at 300 K. Another order, even of nearly the same energy, can halve or double a heavy mass.", "Values are capped at 50 mₑ. A heavier mass is only rough, and the interpolation's noise can make it far too light.", "In reality an actinide's 5f bands are much changed by spin–orbit coupling and by correlation, which are left out, so the figures for any edge that is made of them are only a rough guide.", "Coordinates of k are in the reciprocal axes of the conventional cell.", "The remaining notes are on the crystal's structure and ground state.", "A partly filled 5f shell has several states in r²SCAN, and a calculation can end in one that is up to 0.1 eV per atom above the lowest, with another gap and another ranking of the magnetic orders.", "The ground state's moments on neptunium are the spins alone, without the orbital moments that spin–orbit coupling brings. The real moments on neptunium, and their order, may be quite different, or they may vanish.", "r²SCAN puts the filled 5f levels of neptunium too high and the empty ones too low, so the real gap may be much wider than r²SCAN's, as it was by 1.5 to 2 eV in our tests of three dioxides.", "With spin–orbit coupling a gap in r²SCAN is usually too narrow, so it needn't be nearer the real one than the gap without.", "r²SCAN can choose the wrong magnetic order, or give one to a crystal that really has none."], "caution": "Some of these results are doubtful; see the notes after them.", "values": {"electron_mass_mₑ": 12, "electron_masses_by_direction_mₑ": {"in the ab plane": 10, "along c": 18}, "electron_density_of_states_mass_mₑ": 9.4, "effective_density_of_conduction_states_at_300_K_per_cm3": 7.2e+20, "conduction_bottom_at": "zone-boundary point k = (0.5, 0, 0.5)", "distance_to_the_next_conduction_band_of_its_spin_eV": 0.0, "distance_to_the_conduction_bottom_of_the_other_spin_eV": 0.13, "hole_mass_mₑ": "over 50", "hole_masses_by_direction_mₑ": {"in the ab plane": "over 50", "along c": "over 50"}, "hole_density_of_states_mass_mₑ": 32, "effective_density_of_valence_states_at_300_K_per_cm3": 4.5e+21, "valence_top_at": "Γ", "distance_to_the_next_valence_band_of_its_spin_eV": 0.9, "distance_to_the_valence_top_of_the_other_spin_eV": 0.8}, "structure": {"cell": {"a": 9.034, "c": 7.638}, "sites": [["Na", "18f", 0.0429, 0.2606, 0.6696], ["Np", "3a", 0, 0, 0], ["O", "18f", 0.0483, 0.2078, 0.159]], "relaxed_in": "r²SCAN", "starting_structure": "a guess, made by putting other elements into another crystal's structure, and relaxing or resizing it with learned potentials"}, "ground_state": {"method": "r²SCAN", "program": "dft", "energy_above_hull_meV_per_atom": 0, "magnetic_order": "ferromagnetic", "kind_of_order_is_decided_in_this_method": false}, "notes_on_the_results": {"notes": ["The valence band comes within 0.02 eV of its top at the zone-boundary point k = (0.5, 0, 0.5) too.", "Holes, whose edge lies at Γ: 2800 mₑ in the ab plane and 3600 along c, with a harmonic mean of 3000. Their band comes within 0.02 eV of that edge at the zone-boundary point k = (0.5, 0, 0.5), where the gap counts as direct. Their density-of-states mass, that of one band with both spins which would hold as many carriers as all their valleys do, is 31.7 mₑ. At the edge's own wavevector, the next band of its spin lies 0.93 eV lower. Among the states within 0.1 eV of the edge, that vertical distance falls to about 0.90 eV. The other spin's edge lies about 0.80 eV lower.", "HSE06 puts the valence top at zone-boundary point k = (0.5, 0.5, 0), so the holes' masses may differ from these.", "The gap of these bands, 2.27 eV, is well under HSE06's, 4.28, so their edges may be other states than the real ones, or have other shapes.", "The remaining notes are on the crystal's structure and ground state.", "The magnetic order is undecided, since the lowest states are too close to rank with confidence.", "The gap depends on the order: in r²SCAN and on the same k-points, another state, with opposed spins and no net moment, has a gap that is 0.05 eV wider."], "on_the_method": {"known_error": "We have no test on magnets or on bands as narrow as its electrons' and holes', whose masses depend strongly on the functional, and whose real carriers often hop as small polarons."}}, "run_times": {"this_property": ["r²SCAN single point with band energies, 4 runs (13 atoms, 256 k-points, spin-polarised): from 18 s (bands at 60 k-points) to 30 s (bands at 320 k-points) on 16 vCPUs (AMD EPYC), summing to 1.7 min.", "BoltzTraP2, band interpolation and Boltzmann transport (13 atoms, 10 bands, 260 irreducible k-points): 7 s on 4 vCPUs (AMD EPYC).", "Together these used 27 vCPU-minutes."]}}